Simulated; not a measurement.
{"series": "Fluorite oxides with 1 Ca on cation sites and 1 anion vacancy, in a cell of 32 formula units, as a (001) film at -1% strain", "what_changes": "the host", "about": "These values are gathered from the members' own records, and the series may have further members that aren't given here. A pair of members is compared in the methods that have both. The methods disagree on it if two put it in opposite orders, each by more than any stated margin, and it's otherwise too close to tell if one is within that margin. Signs are counted likewise. A percentage is null where the mean size is within the margin. Agreement between methods doesn't show that they're right.", "quantities": [{"quantity": "the monoclinic (P2₁/c) phase's energy over that of the polar phase in the film's named orientation, in meV per formula unit", "methods_and_checks": ["DFT, from structures that the learned potential PET-MAD proposed. Each semilocal functional has its own relaxations, and any other method is a single point on those of r²SCAN+rVV10. A film is a bulk cell, strained from its own composition's stress-free polar phase. This phase takes its lowest orientation on that plane in r²SCAN+rVV10, while the polar one that it's set against isn't turned. The other methods mostly keep that orientation, which needn't be their lowest. The nearest checks against measurements follow, for r²SCAN+rVV10. The tetragonal phase's energy over the monoclinic's at 0 K, against the heats of that change in hot HfO2 and ZrO2: 28% too high on 2 values (mark 30%); the change is 98% off. This missed our marks. Whether the dopants with which one lab found a high remanent polarisation (Y, La, Sr, Ba, Nd, Sm and Er) favour polar over monoclinic HfO2, at 6.25%, more than those with a low one (Al, Ga, In, Mg, Co and Ni): 42 of 42 pairs go the right way. This met our marks. The order within either group wasn't tested. Which way HfO2's phases move with more Y, Sr, Ba, Mg or Ce, against experiment: 5 of 6 go the right way. This met our marks. The wrong one is Mg's."], "members": [{"member": "Hf0.5Zr0.5O2", "r²SCAN+rVV10": -22.7, "r²SCAN": -37.4, "PBEsol": -38.4, "LDA": -26.2, "HSE06": -45.1}, {"member": "HfO2", "r²SCAN+rVV10": -28.6, "r²SCAN": -43.9, "PBEsol": -43.7, "LDA": -32.8, "HSE06": -48.6}, {"member": "ZrO2", "r²SCAN+rVV10": -20.3, "r²SCAN": -34.4, "PBEsol": -36.2, "LDA": -23.1, "HSE06": -43.8}], "agreement": {"margin": 2.0, "all methods": {"on_each_member's_sign": {"agree": 3, "disagree": 0}, "on_each_pair's_order": {"agree": 2, "disagree": 0, "too_close_to_tell": 1}}, "r²SCAN against r²SCAN+rVV10": {"on_each_member's_sign": {"agree": 3, "disagree": 0}, "on_each_pair's_order": {"agree": 3, "disagree": 0}, "mean_difference": -14.7, "mean_absolute_difference_as_percent_of_the_mean_size": 61.6, "mean_absolute_difference_in_changes_between_members_as_percent_of_their_mean_size": 14.5}, "PBEsol against r²SCAN+rVV10": {"on_each_member's_sign": {"agree": 3, "disagree": 0}, "on_each_pair's_order": {"agree": 3, "disagree": 0}, "mean_difference": -15.6, "mean_absolute_difference_as_percent_of_the_mean_size": 65.2, "mean_absolute_difference_in_changes_between_members_as_percent_of_their_mean_size": 9.6}, "LDA against r²SCAN+rVV10": {"on_each_member's_sign": {"agree": 3, "disagree": 0}, "on_each_pair's_order": {"agree": 3, "disagree": 0}, "mean_difference": -3.5, "mean_absolute_difference_as_percent_of_the_mean_size": 14.7, "mean_absolute_difference_in_changes_between_members_as_percent_of_their_mean_size": 16.9}, "HSE06 against r²SCAN+rVV10": {"on_each_member's_sign": {"agree": 3, "disagree": 0}, "on_each_pair's_order": {"agree": 2, "disagree": 0, "too_close_to_tell": 1}, "mean_difference": -22.0, "mean_absolute_difference_as_percent_of_the_mean_size": 92.0, "mean_absolute_difference_in_changes_between_members_as_percent_of_their_mean_size": 42.2}}}, {"quantity": "the tetragonal (P4₂/nmc) phase's energy over that of the polar phase in the film's named orientation, in meV per formula unit", "methods_and_checks": ["DFT, from structures that the learned potential PET-MAD proposed. Each semilocal functional has its own relaxations, and any other method is a single point on those of r²SCAN+rVV10. A film is a bulk cell, strained from its own composition's stress-free polar phase. This phase takes its lowest orientation on that plane in r²SCAN+rVV10, while the polar one that it's set against isn't turned. The other methods mostly keep that orientation, which needn't be their lowest. The nearest checks against measurements follow, for r²SCAN+rVV10. The tetragonal phase's energy over the monoclinic's at 0 K, against the heats of that change in hot HfO2 and ZrO2: 28% too high on 2 values (mark 30%); the change is 98% off. This missed our marks. Whether the dopants with which one lab found a high remanent polarisation (Y, La, Sr, Ba, Nd, Sm and Er) favour polar over monoclinic HfO2, at 6.25%, more than those with a low one (Al, Ga, In, Mg, Co and Ni): 42 of 42 pairs go the right way. This met our marks. The order within either group wasn't tested. Which way HfO2's phases move with more Y, Sr, Ba, Mg or Ce, against experiment: 5 of 6 go the right way. This met our marks. The wrong one is Mg's."], "members": [{"member": "Hf0.5Zr0.5O2", "r²SCAN+rVV10": 36.6, "r²SCAN": 40.8, "PBEsol": 34.5, "LDA": 21.3, "HSE06": 37.5}, {"member": "HfO2", "note": "Its own record lists a doubt. Of the Hf and Zr that could have eight bonds in the tetragonal cell, fewer keep them in r²SCAN (29%) than in r²SCAN+rVV10 (100%). So that cell has distorted there, and part of the difference between the functionals is one of structure.", "r²SCAN+rVV10": 61.5, "PBEsol": 56.7, "LDA": 48.4, "HSE06": 56.5}, {"member": "ZrO2", "r²SCAN+rVV10": 13.9, "r²SCAN": 18.9, "PBEsol": 13.8, "LDA": -3.2, "HSE06": 20.0}]}, {"quantity": "the best-oriented polar phase's energy over that of the polar phase in the film's named orientation, in meV per formula unit", "methods_and_checks": ["DFT, from structures that the learned potential PET-MAD proposed. Each semilocal functional has its own relaxations, and any other method is a single point on those of r²SCAN+rVV10. A film is a bulk cell, strained from its own composition's stress-free polar phase. This phase takes its lowest orientation on that plane in r²SCAN+rVV10, while the polar one that it's set against isn't turned. The other methods mostly keep that orientation, which needn't be their lowest. The nearest checks against measurements follow, for r²SCAN+rVV10. The tetragonal phase's energy over the monoclinic's at 0 K, against the heats of that change in hot HfO2 and ZrO2: 28% too high on 2 values (mark 30%); the change is 98% off. This missed our marks. Whether the dopants with which one lab found a high remanent polarisation (Y, La, Sr, Ba, Nd, Sm and Er) favour polar over monoclinic HfO2, at 6.25%, more than those with a low one (Al, Ga, In, Mg, Co and Ni): 42 of 42 pairs go the right way. This met our marks. The order within either group wasn't tested. Which way HfO2's phases move with more Y, Sr, Ba, Mg or Ce, against experiment: 5 of 6 go the right way. This met our marks. The wrong one is Mg's."], "members": [{"member": "Hf0.5Zr0.5O2", "r²SCAN+rVV10": 0.0, "r²SCAN": 0.0, "PBEsol": 0.0, "LDA": 0.0, "HSE06": 0.0}, {"member": "HfO2", "r²SCAN+rVV10": 0.0, "r²SCAN": 0.0, "PBEsol": 0.0, "LDA": 0.0, "HSE06": 0.0}, {"member": "ZrO2", "r²SCAN+rVV10": 0.0, "r²SCAN": 0.0, "PBEsol": 0.0, "LDA": 0.0, "HSE06": 0.0}], "agreement": {"margin": 2.0, "all methods": {"on_each_member's_sign": {"agree": 0, "disagree": 0, "too_close_to_tell": 3}, "on_each_pair's_order": {"agree": 0, "disagree": 0, "too_close_to_tell": 3}}, "r²SCAN against r²SCAN+rVV10": {"on_each_member's_sign": {"agree": 0, "disagree": 0, "too_close_to_tell": 3}, "on_each_pair's_order": {"agree": 0, "disagree": 0, "too_close_to_tell": 3}, "mean_difference": 0.0, "mean_absolute_difference_as_percent_of_the_mean_size": null, "mean_absolute_difference_in_changes_between_members_as_percent_of_their_mean_size": null}, "PBEsol against r²SCAN+rVV10": {"on_each_member's_sign": {"agree": 0, "disagree": 0, "too_close_to_tell": 3}, "on_each_pair's_order": {"agree": 0, "disagree": 0, "too_close_to_tell": 3}, "mean_difference": 0.0, "mean_absolute_difference_as_percent_of_the_mean_size": null, "mean_absolute_difference_in_changes_between_members_as_percent_of_their_mean_size": null}, "LDA against r²SCAN+rVV10": {"on_each_member's_sign": {"agree": 0, "disagree": 0, "too_close_to_tell": 3}, "on_each_pair's_order": {"agree": 0, "disagree": 0, "too_close_to_tell": 3}, "mean_difference": 0.0, "mean_absolute_difference_as_percent_of_the_mean_size": null, "mean_absolute_difference_in_changes_between_members_as_percent_of_their_mean_size": null}, "HSE06 against r²SCAN+rVV10": {"on_each_member's_sign": {"agree": 0, "disagree": 0, "too_close_to_tell": 3}, "on_each_pair's_order": {"agree": 0, "disagree": 0, "too_close_to_tell": 3}, "mean_difference": 0.0, "mean_absolute_difference_as_percent_of_the_mean_size": null, "mean_absolute_difference_in_changes_between_members_as_percent_of_their_mean_size": null}}}, {"quantity": "the polar phase's gap, in eV", "methods_and_checks": ["DFT, from structures that the learned potential PET-MAD proposed. Each semilocal functional has its own relaxations, and any other method is a single point on those of r²SCAN+rVV10. A film is a bulk cell, strained from its own composition's stress-free polar phase. The gap counts a defect's level. The nearest checks against measurements follow. The HSE06 gap, against a film of Hf0.5Zr0.5O2: 6% too high on 1 value (mark 10%). This met our marks."], "members": [{"member": "Hf0.5Zr0.5O2", "r²SCAN+rVV10": 4.0, "r²SCAN": 4.06, "PBEsol": 3.59, "LDA": 3.56, "HSE06": 5.14}, {"member": "HfO2", "r²SCAN+rVV10": 4.06, "r²SCAN": 4.15, "PBEsol": 3.66, "LDA": 3.61, "HSE06": 5.23}, {"member": "ZrO2", "r²SCAN+rVV10": 3.91, "r²SCAN": 3.97, "PBEsol": 3.51, "LDA": 3.48, "HSE06": 5.04}], "agreement": {"margin": 0.03, "all methods": {"on_each_member's_sign": {"agree": 3, "disagree": 0}, "on_each_pair's_order": {"agree": 3, "disagree": 0}}, "r²SCAN against r²SCAN+rVV10": {"on_each_member's_sign": {"agree": 3, "disagree": 0}, "on_each_pair's_order": {"agree": 3, "disagree": 0}, "mean_difference": 0.07, "mean_absolute_difference_as_percent_of_the_mean_size": 1.8, "mean_absolute_difference_in_changes_between_members_as_percent_of_their_mean_size": 20.0}, "PBEsol against r²SCAN+rVV10": {"on_each_member's_sign": {"agree": 3, "disagree": 0}, "on_each_pair's_order": {"agree": 3, "disagree": 0}, "mean_difference": -0.403, "mean_absolute_difference_as_percent_of_the_mean_size": 10.1, "mean_absolute_difference_in_changes_between_members_as_percent_of_their_mean_size": 6.7}, "LDA against r²SCAN+rVV10": {"on_each_member's_sign": {"agree": 3, "disagree": 0}, "on_each_pair's_order": {"agree": 3, "disagree": 0}, "mean_difference": -0.44, "mean_absolute_difference_as_percent_of_the_mean_size": 11.0, "mean_absolute_difference_in_changes_between_members_as_percent_of_their_mean_size": 13.3}, "HSE06 against r²SCAN+rVV10": {"on_each_member's_sign": {"agree": 3, "disagree": 0}, "on_each_pair's_order": {"agree": 3, "disagree": 0}, "mean_difference": 1.15, "mean_absolute_difference_as_percent_of_the_mean_size": 28.7, "mean_absolute_difference_in_changes_between_members_as_percent_of_their_mean_size": 26.7}}}, {"quantity": "the barrier to uniform reversal by the tetragonal structure, in meV per formula unit", "methods_and_checks": ["DFT, from structures that the learned potential PET-MAD proposed. Each semilocal functional has its own relaxations, and any other method is a single point on those of r²SCAN+rVV10. A film is a bulk cell, strained from its own composition's stress-free polar phase. A barrier is its top over the starting state, so it leaves out the larger climb from any lower structure on the way. Barriers have no measured values. The nearest checks against measurements follow, for r²SCAN+rVV10. The steepest slope of a uniform reversal's energy against its polarisation, on the route where it's least, against the coercive fields along c of (111) HfO2 films with Ce, Y or Zr: 7.7 times as large on 5 values (mark 50%). This missed our marks. Films switch by nuclei and moving walls."], "members": [{"member": "Hf0.5Zr0.5O2", "r²SCAN+rVV10": 50.3, "r²SCAN": 50.4, "PBEsol": 47.6, "LDA": 43.4, "HSE06": 47.4}, {"member": "HfO2", "note": "Its own record lists a doubt. In r²SCAN the band by the tetragonal structure settled on another way than in r²SCAN+rVV10, so its top (80.6 meV per formula unit) isn't counted as this route's barrier.", "r²SCAN+rVV10": 68.7, "PBEsol": 63.7, "LDA": 60.9, "HSE06": 62.6}, {"member": "ZrO2", "r²SCAN+rVV10": 33.8, "r²SCAN": 33.4, "PBEsol": 32.4, "LDA": 28.1, "HSE06": 31.9}], "agreement": {"margin": 2.0, "all methods": {"on_each_member's_sign": {"agree": 3, "disagree": 0}, "on_each_pair's_order": {"agree": 3, "disagree": 0}}, "PBEsol against r²SCAN+rVV10": {"on_each_member's_sign": {"agree": 3, "disagree": 0}, "on_each_pair's_order": {"agree": 3, "disagree": 0}, "mean_difference": -3.03, "mean_absolute_difference_as_percent_of_the_mean_size": 6.0, "mean_absolute_difference_in_changes_between_members_as_percent_of_their_mean_size": 10.3}, "LDA against r²SCAN+rVV10": {"on_each_member's_sign": {"agree": 3, "disagree": 0}, "on_each_pair's_order": {"agree": 3, "disagree": 0}, "mean_difference": -6.8, "mean_absolute_difference_as_percent_of_the_mean_size": 13.4, "mean_absolute_difference_in_changes_between_members_as_percent_of_their_mean_size": 6.0}, "HSE06 against r²SCAN+rVV10": {"on_each_member's_sign": {"agree": 3, "disagree": 0}, "on_each_pair's_order": {"agree": 3, "disagree": 0}, "mean_difference": -3.63, "mean_absolute_difference_as_percent_of_the_mean_size": 7.1, "mean_absolute_difference_in_changes_between_members_as_percent_of_their_mean_size": 12.0}, "r²SCAN against r²SCAN+rVV10": {"on_each_member's_sign": {"agree": 2, "disagree": 0}, "on_each_pair's_order": {"agree": 1, "disagree": 0}, "mean_difference": -0.15, "mean_absolute_difference_as_percent_of_the_mean_size": 0.6, "mean_absolute_difference_in_changes_between_members_as_percent_of_their_mean_size": 3.0}}}, {"quantity": "the barrier to uniform reversal across the cation planes, in meV per formula unit", "methods_and_checks": ["DFT, from structures that the learned potential PET-MAD proposed. Each semilocal functional has its own relaxations, and any other method is a single point on those of r²SCAN+rVV10. A film is a bulk cell, strained from its own composition's stress-free polar phase. A barrier is its top over the starting state, so it leaves out the larger climb from any lower structure on the way. Barriers have no measured values. The nearest checks against measurements follow, for r²SCAN+rVV10. The steepest slope of a uniform reversal's energy against its polarisation, on the route where it's least, against the coercive fields along c of (111) HfO2 films with Ce, Y or Zr: 7.7 times as large on 5 values (mark 50%). This missed our marks. Films switch by nuclei and moving walls."], "members": [{"member": "Hf0.5Zr0.5O2", "r²SCAN+rVV10": 148.1, "r²SCAN": 158.9, "PBEsol": 147.6, "LDA": 145.2, "HSE06": 174.4}, {"member": "HfO2", "r²SCAN+rVV10": 161.6, "r²SCAN": 173.2, "PBEsol": 160.0, "LDA": 157.5, "HSE06": 184.7}, {"member": "ZrO2", "r²SCAN+rVV10": 131.7, "r²SCAN": 141.5, "PBEsol": 136.5, "LDA": 137.9, "HSE06": 160.6}], "agreement": {"margin": 2.0, "all methods": {"on_each_member's_sign": {"agree": 3, "disagree": 0}, "on_each_pair's_order": {"agree": 3, "disagree": 0}}, "r²SCAN against r²SCAN+rVV10": {"on_each_member's_sign": {"agree": 3, "disagree": 0}, "on_each_pair's_order": {"agree": 3, "disagree": 0}, "mean_difference": 10.7, "mean_absolute_difference_as_percent_of_the_mean_size": 7.3, "mean_absolute_difference_in_changes_between_members_as_percent_of_their_mean_size": 6.0}, "PBEsol against r²SCAN+rVV10": {"on_each_member's_sign": {"agree": 3, "disagree": 0}, "on_each_pair's_order": {"agree": 3, "disagree": 0}, "mean_difference": 0.9, "mean_absolute_difference_as_percent_of_the_mean_size": 1.6, "mean_absolute_difference_in_changes_between_members_as_percent_of_their_mean_size": 21.4}, "LDA against r²SCAN+rVV10": {"on_each_member's_sign": {"agree": 3, "disagree": 0}, "on_each_pair's_order": {"agree": 3, "disagree": 0}, "mean_difference": -0.267, "mean_absolute_difference_as_percent_of_the_mean_size": 3.0, "mean_absolute_difference_in_changes_between_members_as_percent_of_their_mean_size": 34.4}, "HSE06 against r²SCAN+rVV10": {"on_each_member's_sign": {"agree": 3, "disagree": 0}, "on_each_pair's_order": {"agree": 3, "disagree": 0}, "mean_difference": 26.1, "mean_absolute_difference_as_percent_of_the_mean_size": 17.7, "mean_absolute_difference_in_changes_between_members_as_percent_of_their_mean_size": 19.4}}}, {"quantity": "the barrier on the lowest free path found, in meV per formula unit", "methods_and_checks": ["DFT, from structures that the learned potential PET-MAD proposed. Each semilocal functional has its own relaxations, and any other method is a single point on those of r²SCAN+rVV10. A film is a bulk cell, strained from its own composition's stress-free polar phase. A barrier is its top over the starting state, so it leaves out the larger climb from any lower structure on the way. On a free path the rows of atoms needn't reverse in step, so its barrier depends on the cell's size. The main method is r²SCAN+rVV10. The other methods have only the saddle that is highest in the main one. Barriers have no measured values. The nearest checks against measurements follow, for r²SCAN+rVV10. The steepest slope of a uniform reversal's energy against its polarisation, on the route where it's least, against the coercive fields along c of (111) HfO2 films with Ce, Y or Zr: 7.7 times as large on 5 values (mark 50%). This missed our marks. Films switch by nuclei and moving walls."], "members": [{"member": "Hf0.5Zr0.5O2", "r²SCAN+rVV10": 33.2, "r²SCAN": 32.4, "PBEsol": 29.8, "LDA": 33.7, "HSE06": 34.3}, {"member": "HfO2", "note": "Its own record lists a doubt. In PET-MAD the free path passes through a structure 44 meV per formula unit below both polar states. The barrier that is given counts from the start, and the climb out of that structure is larger.", "r²SCAN+rVV10": 33.3, "r²SCAN": 32.3, "PBEsol": 29.8, "LDA": 33.3, "HSE06": 34.0}, {"member": "ZrO2", "r²SCAN+rVV10": 26.9, "r²SCAN": 27.8, "PBEsol": 26.0, "LDA": 19.5, "HSE06": 26.7}], "agreement": {"margin": 2.0, "all methods": {"on_each_member's_sign": {"agree": 3, "disagree": 0}, "on_each_pair's_order": {"agree": 2, "disagree": 0, "too_close_to_tell": 1}}, "r²SCAN against r²SCAN+rVV10": {"on_each_member's_sign": {"agree": 3, "disagree": 0}, "on_each_pair's_order": {"agree": 2, "disagree": 0, "too_close_to_tell": 1}, "mean_difference": -0.3, "mean_absolute_difference_as_percent_of_the_mean_size": 2.9, "mean_absolute_difference_in_changes_between_members_as_percent_of_their_mean_size": 29.7}, "PBEsol against r²SCAN+rVV10": {"on_each_member's_sign": {"agree": 3, "disagree": 0}, "on_each_pair's_order": {"agree": 2, "disagree": 0, "too_close_to_tell": 1}, "mean_difference": -2.6, "mean_absolute_difference_as_percent_of_the_mean_size": 8.4, "mean_absolute_difference_in_changes_between_members_as_percent_of_their_mean_size": 40.6}, "LDA against r²SCAN+rVV10": {"on_each_member's_sign": {"agree": 3, "disagree": 0}, "on_each_pair's_order": {"agree": 2, "disagree": 0, "too_close_to_tell": 1}, "mean_difference": -2.3, "mean_absolute_difference_as_percent_of_the_mean_size": 8.5, "mean_absolute_difference_in_changes_between_members_as_percent_of_their_mean_size": 123.4}, "HSE06 against r²SCAN+rVV10": {"on_each_member's_sign": {"agree": 3, "disagree": 0}, "on_each_pair's_order": {"agree": 2, "disagree": 0, "too_close_to_tell": 1}, "mean_difference": 0.533, "mean_absolute_difference_as_percent_of_the_mean_size": 2.1, "mean_absolute_difference_in_changes_between_members_as_percent_of_their_mean_size": 20.3}}}, {"quantity": "the polarisation that reverses by the tetragonal structure, in μC/cm²", "methods_and_checks": ["DFT, from structures that the learned potential PET-MAD proposed. Each semilocal functional has its own relaxations, and any other method is a single point on those of r²SCAN+rVV10. A film is a bulk cell, strained from its own composition's stress-free polar phase. The nearest checks against measurements follow, for r²SCAN+rVV10. The polarisation by the tetragonal route, against spontaneous ones inferred from Y-doped HfO2 films: 12% off on 3 values (mark 20%). This met our marks. That polarisation, against √3 times the remanent one of (111) HfO2 films with Ce, Y or Zr: 2.1 times as large on 5 values (mark 20%); the changes are 46% off; 2 of 2 go the right way. This missed our marks. A remanent value counts only the part of a film that is polar and switches."], "members": [{"member": "Hf0.5Zr0.5O2", "r²SCAN+rVV10": 51.7, "r²SCAN": 50.3, "PBEsol": 52.3, "LDA": 53.6}, {"member": "HfO2", "r²SCAN+rVV10": 52.4, "r²SCAN": 50.9, "PBEsol": 52.7, "LDA": 54.6}, {"member": "ZrO2", "r²SCAN+rVV10": 51.6, "r²SCAN": 50.1, "PBEsol": 52.2, "LDA": 53.2}], "agreement": {"margin": 0.3, "all methods": {"on_each_member's_sign": {"agree": 3, "disagree": 0}, "on_each_pair's_order": {"agree": 2, "disagree": 0, "too_close_to_tell": 1}}, "r²SCAN against r²SCAN+rVV10": {"on_each_member's_sign": {"agree": 3, "disagree": 0}, "on_each_pair's_order": {"agree": 2, "disagree": 0, "too_close_to_tell": 1}, "mean_difference": -1.47, "mean_absolute_difference_as_percent_of_the_mean_size": 2.8, "mean_absolute_difference_in_changes_between_members_as_percent_of_their_mean_size": 12.5}, "PBEsol against r²SCAN+rVV10": {"on_each_member's_sign": {"agree": 3, "disagree": 0}, "on_each_pair's_order": {"agree": 2, "disagree": 0, "too_close_to_tell": 1}, "mean_difference": 0.5, "mean_absolute_difference_as_percent_of_the_mean_size": 1.0, "mean_absolute_difference_in_changes_between_members_as_percent_of_their_mean_size": 37.5}, "LDA against r²SCAN+rVV10": {"on_each_member's_sign": {"agree": 3, "disagree": 0}, "on_each_pair's_order": {"agree": 2, "disagree": 0, "too_close_to_tell": 1}, "mean_difference": 1.9, "mean_absolute_difference_as_percent_of_the_mean_size": 3.7, "mean_absolute_difference_in_changes_between_members_as_percent_of_their_mean_size": 75.0}}}, {"quantity": "the polarisation that reverses across the cation planes, in μC/cm²", "methods_and_checks": ["DFT, from structures that the learned potential PET-MAD proposed. Each semilocal functional has its own relaxations, and any other method is a single point on those of r²SCAN+rVV10. A film is a bulk cell, strained from its own composition's stress-free polar phase. The nearest checks against measurements follow, for r²SCAN+rVV10. The polarisation by the tetragonal route, against spontaneous ones inferred from Y-doped HfO2 films: 12% off on 3 values (mark 20%). This met our marks. That polarisation, against √3 times the remanent one of (111) HfO2 films with Ce, Y or Zr: 2.1 times as large on 5 values (mark 20%); the changes are 46% off; 2 of 2 go the right way. This missed our marks. A remanent value counts only the part of a film that is polar and switches."], "members": [{"member": "Hf0.5Zr0.5O2", "r²SCAN+rVV10": 65.4, "r²SCAN": 66.2, "PBEsol": 65.3, "LDA": 65.8}, {"member": "HfO2", "r²SCAN+rVV10": 66.0, "r²SCAN": 66.9, "PBEsol": 65.8, "LDA": 66.0}, {"member": "ZrO2", "r²SCAN+rVV10": 64.5, "r²SCAN": 65.5, "PBEsol": 64.6, "LDA": 65.4}], "agreement": {"margin": 0.3, "all methods": {"on_each_member's_sign": {"agree": 3, "disagree": 0}, "on_each_pair's_order": {"agree": 2, "disagree": 0, "too_close_to_tell": 1}}, "r²SCAN against r²SCAN+rVV10": {"on_each_member's_sign": {"agree": 3, "disagree": 0}, "on_each_pair's_order": {"agree": 3, "disagree": 0}, "mean_difference": 0.9, "mean_absolute_difference_as_percent_of_the_mean_size": 1.4, "mean_absolute_difference_in_changes_between_members_as_percent_of_their_mean_size": 13.3}, "PBEsol against r²SCAN+rVV10": {"on_each_member's_sign": {"agree": 3, "disagree": 0}, "on_each_pair's_order": {"agree": 3, "disagree": 0}, "mean_difference": -0.0667, "mean_absolute_difference_as_percent_of_the_mean_size": 0.2, "mean_absolute_difference_in_changes_between_members_as_percent_of_their_mean_size": 20.0}, "LDA against r²SCAN+rVV10": {"on_each_member's_sign": {"agree": 3, "disagree": 0}, "on_each_pair's_order": {"agree": 2, "disagree": 0, "too_close_to_tell": 1}, "mean_difference": 0.433, "mean_absolute_difference_as_percent_of_the_mean_size": 0.7, "mean_absolute_difference_in_changes_between_members_as_percent_of_their_mean_size": 60.0}}}]}